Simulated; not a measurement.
{"what": "The passage of one Cr atom through monolayer h-BN with a single B vacancy, at 6% biaxial tension.", "series": ["Metals through monolayer h-BN with a single B vacancy, at 6% biaxial tension (the metal changes)", "Cr through monolayer h-BN with a single B vacancy, under biaxial tension (the strain changes)"], "method": "Plane-wave PAW DFT in our DFT code, with a smooth cutoff about 510 eV, Gaussian smearing of 0.01 eV, a dipole correction and a search for lower electronic states at each minimum and top. Structures, and every value that names no other method, are from r²SCAN+rVV10 on Γ alone, at its own lattice constant. The values of HSE06+rVV10, rev-vdW-DF2, RPBE are single points at those structures, and not their own minima or saddles. HSE06's rVV10 has our DFT code's own fitted damping. RPBE has no dispersion. The periodic cell is neutral, with one guest, and the sheet free-standing, with no substrate, metal film or field. Energies are static, with no zero-point or thermal terms, and with collinear spin and no spin–orbit coupling.", "search": "The learned potential PET-MAD-S 1.6 proposed the structures: it dropped the atom on up to ten spots of each face (or of one, where they're alike) and put it at 16 random places in the sheet, all within 2.3 Å of the defect's middle, and relaxed 1 way through, of which 1 had its minima relaxed in DFT. The minima and tops given here were then relaxed in r²SCAN+rVV10, with every atom free and the cell fixed, the tops by a climbing elastic band. The atom was also dropped into the widest channel in r²SCAN+rVV10 itself. The path is the lowest over all those hops, which may be joined through copies by symmetry. Hops that looked far lower than the highest weren't climbed. No path was tried on which the atom stays behind in place of one of the sheet's, so a lower route may exist.", "lab_check": "The barriers are unchecked, as we found no measured one for a metal's passage through a known opening. Against related measurements, mostly on supported sheets or bulk crystals, r²SCAN+rVV10 missed two of our marks. Taking a top under the free atom's energy plus 0.3 eV as passable, it gave 4 of 5 reported outcomes (3 of them inferred with DFT's help), but not the only one that was blocked, Au at bilayer silica. For K on graphene it gave a binding 46% (0.46 eV) stronger, and a height just over 7% lower, than those on graphite, against marks of 25% and 7%. It met our marks on 6 bond lengths in graphene's holes (1.2% off on average; 4 are EXAFS fits of N-doped carbon powders) and on adatoms' sites and magnetism (5 of 6 right, but not Co's site).", "known_errors": "The search can miss a lower path or minimum. A second one, with other random starts and twice the effort, moved 5 of 58 random cases' barriers by over 0.1 eV: one down by 0.4 eV (53%), and four up by 8 to 14%. Another learned potential led DFT to a barrier over 0.1 eV lower in 2 of 27 (by 4 to 5%), and to such a deeper minimum in 1 of 28 (by 7% of its binding). Cells about twice as large moved 10 barriers by 0.05 eV on average (1.5% of their mean, but 45% of the smallest), and their binding energies by up to 7%, though the cases that depend most on the k-mesh weren't among them. In 4 cases VASP, on the same structures, differed by up to 0.02 eV in the barrier (at most 8%) and up to 0.13 eV in the binding energy (29% of that one).", "definitions": "A minimum counts if the guest has pulled none of the sheet's atoms from its place and lies within 3.1 Å of the defect's axis, or else only where no other was found. A landing is the lowest such one that an atom dropped from that side relaxed into, which can lie within the sheet, or at which the proposed paths stopped at over 0.5 Å from the middle on that side, if the way from there has the same top. A barrier is the path's top over that landing, so it leaves out the energy to get away again afterwards. The binding energy is the free atom's and the empty sheet's, less that of the deepest minimum that counts, which needn't lie on the path. A height is over the sheet's middle plane, as that lies about the atom. The solid metal is antiferromagnetic bcc Cr.", "empty_sheet": {"cell": "N36B35", "unstrained_lattice_constant_A": 2.499, "faces_are_alike": true, "widest_straight_channel_radius_to_the_nuclei_A": 1.88, "buckling_A": 0.0, "cell_moment_muB": {"r²SCAN+rVV10": 1.0, "HSE06+rVV10": 1.0, "rev-vdW-DF2": 1.0, "RPBE": 1.0}, "highest_filled_and_lowest_empty_level_from_the_upper_vacuum_eV": {"r²SCAN+rVV10": [-6.23, -4.73], "HSE06+rVV10": [-6.78, -4.36]}, "about": "This is the lowest form that was found from starts near the plain cut. One whose atoms have hopped to other sites could be lower.", "largest_move_as_the_opening_relaxed_A": 0.36}, "free_atom_moment_muB": {"r²SCAN+rVV10": 6.0, "HSE06+rVV10": 6.0, "rev-vdW-DF2": 6.0, "RPBE": 6.0}, "outcome": "In r²SCAN+rVV10 the opening holds the atom 9.0 eV more tightly than the perfect sheet does, so getting away costs more than passing.", "energies": {"barrier_from_above_eV": {"r²SCAN+rVV10": 0.47, "HSE06+rVV10": 0.34, "rev-vdW-DF2": 0.3, "RPBE": 0.39}, "binding_energy_eV": {"r²SCAN+rVV10": 9.34, "HSE06+rVV10": 9.18, "rev-vdW-DF2": 9.68, "RPBE": 8.83}, "top_over_the_free_atom_eV": {"r²SCAN+rVV10": -8.87, "HSE06+rVV10": -8.84, "rev-vdW-DF2": -9.37, "RPBE": -8.44}, "deepest_minimum_over_the_solid_metal_eV": {"r²SCAN+rVV10": -5.59}, "top_over_the_solid_metal_eV": {"r²SCAN+rVV10": -5.12}, "deepest_minimum_over_an_adatom_on_the_perfect_sheet_eV": {"r²SCAN+rVV10": -9.0, "HSE06+rVV10": -8.95, "rev-vdW-DF2": -9.35, "RPBE": -8.89}, "top_over_an_adatom_on_the_perfect_sheet_eV": {"r²SCAN+rVV10": -8.53, "HSE06+rVV10": -8.61, "rev-vdW-DF2": -9.05, "RPBE": -8.5}}, "agreement": {"barrier_from_above": "The 4 functionals span 0.17 eV (36% of r²SCAN+rVV10's value), and agree on the sign.", "binding_energy": "The 4 functionals span 0.85 eV (9% of r²SCAN+rVV10's value), and agree on the sign.", "top_over_the_free_atom": "The 4 functionals span 0.93 eV (10% of r²SCAN+rVV10's value), and agree on the sign."}, "rates": {"about": "log₁₀ of the passages a second of an atom at the upper landing, by Arrhenius's law with an assumed, and not calculated, attempt frequency of 10¹³ per second. It leaves out getting away on the far side, and the atom's leaving by easier ways.", "at_100_C": {"r²SCAN+rVV10": 6.7, "HSE06+rVV10": 8.4, "rev-vdW-DF2": 8.9, "RPBE": 7.7, "spread_in_decades": 2.3}, "at_400_C": {"r²SCAN+rVV10": 9.5, "HSE06+rVV10": 10.5, "rev-vdW-DF2": 10.8, "RPBE": 10.1, "spread_in_decades": 1.3}}, "landing_from_above": {"height_A": 0.63, "nearest_neighbours_A": {"N": [1.86, 1.86, 1.86]}, "guest_hirshfeld_moment_muB": 2.84, "guest_bader_charge_e": 1.51, "largest_move_of_a_sheet_atom_A": 0.15, "cell_moment_muB": {"r²SCAN+rVV10": 3.0, "HSE06+rVV10": 3.0, "rev-vdW-DF2": 3.0, "RPBE": 3.0}, "highest_filled_and_lowest_empty_level_from_the_upper_vacuum_eV": {"r²SCAN+rVV10": [-5.42, -2.98], "HSE06+rVV10": [-6.31, -2.52]}}, "top_of_the_path": {"height_A": 0.0, "nearest_neighbours_A": {"N": [1.83, 1.83, 1.83]}, "guest_hirshfeld_moment_muB": 2.86, "guest_bader_charge_e": 1.51, "largest_move_of_a_sheet_atom_A": 0.07, "cell_moment_muB": {"r²SCAN+rVV10": 3.0, "HSE06+rVV10": 3.0, "rev-vdW-DF2": 3.0, "RPBE": 3.0}, "highest_filled_and_lowest_empty_level_from_the_upper_vacuum_eV": {"r²SCAN+rVV10": [-5.09, -3.38], "HSE06+rVV10": [-6.18, -2.77]}, "energy_of_bending_the_sheet_alone_eV": 0.43}, "path": {"about": "From above to below, in r²SCAN+rVV10. Energies count from the landing from above, and the images' include the smearing's entropy.", "steps": [{"minimum_eV": 0.0, "height_A": 0.63, "nearest_neighbours_A": {"N": [1.86, 1.86, 1.86]}}, {"hop": "climbed", "top_eV": 0.47, "images_height_A": [0.63, 0.42, 0.0, 0.0, -0.63], "images_eV": [0.0, 0.1, 0.47, 0.47, 0.0], "images_cell_moment_muB": [3.0, 3.0, 3.0, 3.0, 3.0]}, {"minimum_eV": 0.0, "height_A": -0.63, "nearest_neighbours_A": {"N": [1.86, 1.86, 1.86]}}], "crosses_this_far_from_the_axis_A": 0.0}, "structures": {"about": "Cartesian positions in Å, from r²SCAN+rVV10, of the guest and of 24 of the sheet's atoms about its way.", "cell": [[15.896, 0.0, 0.0], [-7.948, 13.767, 0.0], [0.0, 0.0, 14.0]], "empty": ["N 1.64 -0.95 0.00", "B -1.37 2.37 0.00", "N -0.01 1.89 0.00", "N -1.35 3.90 0.00", "B 1.37 -2.38 0.00", "N 2.70 -3.12 0.00", "B 2.74 0.00 0.00", "N 4.05 -0.78 0.00", "B 1.37 2.37 0.00", "N 2.67 1.54 0.00", "B 0.00 4.64 0.00", "N 1.35 3.89 0.00", "B 4.01 -2.32 0.00", "B 3.99 2.30 0.00", "N -4.04 -0.78 0.00", "B -4.01 -2.32 0.00", "N -2.70 -3.11 0.00", "B -2.73 0.00 0.00", "N -1.63 -0.94 0.00", "B -3.99 2.31 0.00", "N -2.67 1.54 0.00", "B 0.00 -4.61 0.00", "B -1.36 -2.37 0.00", "N 0.00 -3.09 0.00"], "landing_from_above": ["Cr 0.00 0.00 0.66", "N 1.53 -0.88 0.07", "B -1.34 2.39 0.02", "N 0.00 1.77 0.08", "N -1.35 3.89 -0.01", "B 1.40 -2.36 0.02", "N 2.70 -3.11 -0.01", "B 2.74 -0.03 0.02", "N 4.04 -0.78 -0.01", "B 1.34 2.39 0.02", "N 2.67 1.54 0.02", "B 0.00 4.63 -0.01", "N 1.35 3.89 -0.01", "B 4.01 -2.32 -0.01", "B 3.98 2.30 0.01", "N -4.04 -0.78 -0.01", "B -4.01 -2.32 -0.01", "N -2.70 -3.11 -0.01", "B -2.74 -0.03 0.02", "N -1.53 -0.88 0.08", "B -3.98 2.30 0.01", "N -2.67 1.54 0.02", "B 0.00 -4.60 0.01", "B -1.40 -2.36 0.02", "N 0.00 -3.08 0.02"], "top_of_the_path": ["Cr 0.00 0.00 0.00", "N 1.58 -0.91 0.00", "B -1.35 2.41 0.00", "N 0.00 1.83 0.00", "N -1.35 3.91 0.00", "B 1.41 -2.38 0.00", "N 2.71 -3.13 0.00", "B 2.77 -0.03 0.00", "N 4.06 -0.78 0.00", "B 1.35 2.41 0.00", "N 2.67 1.54 0.00", "B 0.00 4.65 0.00", "N 1.35 3.91 0.00", "B 4.02 -2.32 0.00", "B 3.99 2.30 0.00", "N -4.06 -0.78 0.00", "B -4.02 -2.32 0.00", "N -2.71 -3.13 0.00", "B -2.77 -0.03 0.00", "N -1.58 -0.91 0.00", "B -3.99 2.30 0.00", "N -2.67 1.54 0.00", "B 0.00 -4.60 0.00", "B -1.41 -2.38 0.00", "N 0.00 -3.08 0.00"]}, "run_times": ["relaxation with r²SCAN+rVV10 in our DFT code (2 atoms): 4 s on 8 vCPUs (AMD EPYC).", "starting structures, relaxed by the learned potential PET-MAD-S 1.6 (71 atoms): 71 s on 4 vCPUs (AMD EPYC).", "r²SCAN+rVV10 relaxations in our DFT code, with searches for lower electronic states, 17 runs (71 to 72 atoms): 106 to 343 s each on 16 vCPUs (AMD EPYC, Intel Xeon).", "a search for resting places and paths, by the learned potential PET-MAD-S 1.6 (72 atoms): 103 s on 8 vCPUs (Intel Xeon).", "r²SCAN+rVV10 climbing elastic band in our DFT code, with a search for lower electronic states at its top (72 atoms): 333 s on 16 vCPUs (AMD EPYC).", "single points in our DFT code, with searches for lower electronic states, by r²SCAN+rVV10, rev-vdW-DF2, RPBE, 4 runs (1 to 72 atoms): 37 to 156 s each on 16 vCPUs (AMD EPYC, Intel Xeon).", "HSE06+rVV10 single point in our DFT code, started from r²SCAN+rVV10's, with searches for lower electronic states, 3 runs (1 to 72 atoms): 13 to 19 s each on one H100.", "single points in our DFT code, with searches for lower electronic states, by r²SCAN+rVV10 (71 atoms): 47 s on 16 vCPUs (AMD EPYC).", "HSE06+rVV10 single point in our DFT code, started from r²SCAN+rVV10's, with searches for lower electronic states (71 atoms): 25 s on one H200.", "r²SCAN+rVV10 relaxation of the solid metal in our DFT code (2 atoms): 12 s on 8 vCPUs (AMD EPYC)."]}